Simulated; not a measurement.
{"material": "amorphous B₃₉N₂₇H₂₃Si₁₁ at 2.801 g/cm³", "family": "covalent amorphous films", "design": {"base": "B", "second": "H", "second_percent": 23, "third": "Si", "third_percent": 11, "fourth": "N", "fourth_percent": 27, "packing": 105}, "nominal_atomic_percent": {"B": 39.0, "H": 23.0, "N": 27.0, "Si": 11.0}, "method": "One cell of this glass, which learned potentials quenched from the melt and DFT then relaxed. One cell's values scatter about the glass's. Springs hindered gas molecules from forming while it was hot, and where there is Si they also hinder any O from bonding to C or H. The density is an input. So fast a quench leaves far more dangling bonds than a real film has, and the composition may really crystallise or unmix. VASP then calculated the cells in r²SCAN+rVV10 at one k-point, without spin. A learned potential proposes how the ions follow a strain or a field, and directions in which it slides are pinned. That can leave one cell's modulus a fifth too high. The moduli are Voigt's averages, an upper bound. Neighbours are counted within 0.4 Å of the sum of their covalent radii but not across four-membered rings, and their means are over the atoms other than hydrogen. The mean bond length averages each kind of bond's median, and leaves out bonds to hydrogen. The formation energy is from the elements' crystals and molecules, with no correction. The electrons' responses are plain r²SCAN's. The spectrum is of independent electrons on a finer mesh, with the empty bands raised by HSE06's shift. The index is at 633 nm, from ε∞ in a finite field, with that spectrum's dispersion.", "check_against_measurements": {"summary": "Against measurements on deposited films, at their measured densities, this method's mean error, and its root-mean-square error in a change, were: Young's modulus 15% high and 31% (9 cases, and 4 with no value); index 31% high and 76% (10 cases, and 7 with no value); dielectric constant κ 4% low and 23% (13 cases, and 1 with no value). Over amorphous materials of all sorts, they were 1% high and 2% for 50 bond lengths, and 1% high and 13% for 53 coordination numbers. The index did no better than predicting no change. No formation energy or thermal conductivity was compared.", "properties": {"Young's modulus": {"bar": "missed, with an error in a change of 31%, against a bar of 22% and 143% for predicting no change", "least_change_taken_as_resolved": "37%"}, "dielectric constant κ": {"bar": "missed, with an error in a change of 23%, against a bar of 15% and 40% for predicting no change", "least_change_taken_as_resolved": "27%"}, "mean bond length": {"bar": "missed, with an error in a change of 2.7% among films, against a bar of 2% and 22% for predicting no change", "least_change_taken_as_resolved": "4%"}, "mean coordination number": {"bar": "missed, with an error in a change of 13% (15% among films), against a bar of 10% and 69% for predicting no change", "least_change_taken_as_resolved": "17%"}}, "failed": {"refractive index": "an error in a change of 76%, against a bar of 3.5% and 18% for predicting no change"}}, "atoms_in_the_cell": {"B": 46, "H": 27, "N": 31, "Si": 13}, "density_g_per_cm3": 2.801, "youngs_modulus_gpa": 306.861, "mean_coordination": 4.233, "mean_bond_length_angstrom": 1.675, "formation_energy_ev_per_atom": -0.314, "pressure_gpa": 22.207, "static_dielectric_constant": 10.774, "refractive_index": 2.885, "bulk_modulus_gpa": 218.335, "shear_modulus_gpa": 121.216, "electronic_dielectric_constant": 6.585, "hse06_gap_between_levels_at_gamma_ev": 1.941, "failures": [], "structure_from_the_learned_potential": {"cubic_cell_side_angstrom": 9.224, "positions_angstrom": {"B": [[4.037, 5.432, 6.797], [7.235, 6.857, 2.383], [4.418, 8.184, 6.698], [1.899, 0.038, 2.694], [8.556, 6.354, 0.759], [2.79, 0.58, 8.744], [5.187, 6.687, 6.674], [3.563, 6.873, 6.015], [1.969, 2.574, 0.785], [4.612, 8.524, 0.489], [4.22, 4.74, 2.36], [5.091, 5.925, 8.254], [3.27, 0.235, 7.083], [2.937, 2.533, 3.392], [8.611, 5.05, 3.601], [0.816, 3.255, 4.483], [6.205, 5.2, 3.958], [1.944, 1.384, 7.425], [2.372, 6.108, 6.946], [1.816, 4.811, 2.976], [1.02, 7.745, 4.568], [3.759, 2.181, 6.047], [3.422, 5.538, 8.451], [8.189, 6.571, 8.455], [5.607, 2.875, 3.268], [2.185, 4.198, 0.864], [2.319, 6.511, 4.845], [6.292, 0.879, 4.886], [7.724, 1.903, 2.227], [4.094, 0.854, 3.761], [0.046, 5.022, 1.464], [4.034, 1.525, 1.368], [1.153, 0.772, 8.76], [5.199, 7.662, 8.156], [3.584, 8.338, 8.339], [9.138, 1.403, 1.538], [5.323, 8.692, 5.348], [2.545, 6.99, 8.485], [3.043, 7.963, 4.552], [6.607, 5.934, 6.123], [0.575, 7.143, 2.594], [1.957, 0.92, 5.017], [6.813, 8.425, 4.558], [9.088, 1.041, 3.79], [0.924, 6.607, 5.871], [3.598, 2.94, 8.435]], "H": [[7.981, 1.862, 3.481], [6.144, 5.961, 4.978], [2.424, 5.425, 4.316], [8.791, 3.962, 1.645], [4.144, 1.103, 6.781], [4.546, 2.567, 1.554], [4.235, 4.431, 6.196], [5.282, 0.699, 5.672], [0.997, 4.757, 0.648], [6.549, 6.523, 1.428], [7.502, 6.703, 6.104], [4.143, 3.817, 4.16], [8.37, 0.173, 4.219], [7.029, 3.835, 1.93], [4.83, 2.651, 6.021], [0.173, 1.754, 5.741], [0.073, 7.618, 3.809], [6.001, 5.259, 8.577], [0.349, 9.116, 8.655], [7.719, 7.864, 5.015], [4.988, 4.674, 1.456], [5.471, 3.532, 7.636], [0.001, 5.905, 5.638], [1.583, 3.896, 5.513], [6.928, 1.246, 9.181], [4.258, 5.681, 4.288], [4.421, 5.676, 0.067]], "N": [[0.73, 1.916, 0.422], [8.758, 3.927, 4.471], [3.22, 1.701, 4.74], [1.744, 7.85, 2.082], [2.814, 4.249, 8.761], [1.936, 8.88, 4.211], [7.159, 1.738, 5.746], [3.138, 1.863, 0.218], [4.299, 8.599, 4.161], [7.612, 3.438, 8.901], [7.407, 5.693, 3.288], [7.012, 4.574, 6.547], [6.143, 3.778, 4.278], [4.155, 3.442, 3.205], [1.765, 3.45, 3.411], [0.287, 3.831, 7.502], [4.274, 7.501, 1.47], [5.531, 1.374, 3.623], [5.112, 0.536, 1.054], [1.939, 0.353, 6.377], [5.047, 2.96, 8.366], [0.572, 5.59, 2.83], [6.588, 2.91, 1.983], [8.541, 7.451, 1.812], [3.151, 1.129, 2.572], [6.465, 8.015, 3.109], [2.801, 5.174, 1.911], [0.64, 0.797, 2.612], [4.828, 5.755, 3.437], [0.676, 1.786, 4.851], [2.774, 2.636, 7.089]], "Si": [[4.874, 7.43, 2.999], [6.29, 0.387, 2.299], [7.084, 8.195, 8.26], [6.282, 2.547, 0.194], [0.741, 7.007, 7.918], [8.901, 2.466, 8.32], [1.864, 4.15, 7.055], [0.428, 8.606, 6.402], [2.733, 6.86, 1.167], [8.039, 4.743, 7.872], [7.874, 0.804, 7.021], [8.124, 8.98, 0.965], [7.335, 3.425, 5.366]]}}, "structure_relaxed_by_dft": {"cubic_cell_side_angstrom": 9.224, "positions_angstrom": {"B": [[3.991, 5.403, 6.748], [7.24, 6.853, 2.316], [4.421, 8.139, 6.632], [1.865, 0.068, 2.708], [8.596, 6.207, 0.71], [2.792, 0.5, 8.785], [5.202, 6.656, 6.691], [3.488, 6.826, 5.989], [1.931, 2.539, 0.826], [4.598, 8.586, 0.485], [4.234, 4.776, 2.383], [5.059, 5.848, 8.217], [3.282, 0.168, 7.053], [2.94, 2.585, 3.428], [8.633, 5.111, 3.634], [0.872, 3.377, 4.607], [6.241, 5.23, 3.95], [1.903, 1.347, 7.438], [2.403, 6.089, 7.062], [1.857, 4.873, 3.038], [1.046, 7.743, 4.53], [3.741, 2.177, 6.061], [3.389, 5.501, 8.458], [8.188, 6.495, 8.416], [5.614, 2.921, 3.275], [2.195, 4.178, 0.934], [2.39, 6.523, 4.65], [6.263, 0.952, 4.918], [7.68, 1.901, 2.22], [4.08, 0.882, 3.762], [0.104, 4.921, 1.479], [4.008, 1.562, 1.382], [1.171, 0.738, 8.785], [5.161, 7.616, 8.145], [3.596, 8.303, 8.365], [9.004, 1.245, 1.496], [5.334, 8.764, 5.328], [2.512, 6.979, 8.54], [3.045, 7.972, 4.43], [6.627, 5.915, 6.129], [0.555, 7.137, 2.567], [1.95, 0.939, 5.025], [6.933, 8.527, 4.444], [9.203, 1.523, 3.65], [1.095, 6.608, 5.834], [3.595, 2.884, 8.467]], "H": [[8.051, 2.076, 3.539], [6.142, 5.983, 4.987], [2.5, 5.375, 4.309], [8.885, 3.845, 1.677], [4.131, 1.069, 6.792], [4.481, 2.617, 1.561], [4.162, 4.368, 6.197], [5.261, 0.736, 5.723], [1.052, 4.814, 0.625], [6.497, 6.502, 1.409], [7.613, 6.553, 5.979], [4.166, 3.857, 4.206], [7.813, 0.121, 4.298], [6.993, 3.871, 1.874], [4.801, 2.686, 6.012], [0.104, 1.782, 5.734], [0.045, 7.613, 3.804], [5.923, 5.163, 8.61], [0.398, 8.949, 8.729], [7.47, 7.677, 5.04], [4.978, 4.674, 1.454], [5.466, 3.473, 7.644], [0.156, 5.907, 5.67], [1.655, 4.007, 5.56], [6.966, 1.192, 9.104], [4.3, 5.771, 4.284], [4.386, 5.838, 0.051]], "N": [[0.688, 1.871, 0.454], [8.795, 4.022, 4.558], [3.214, 1.709, 4.755], [1.685, 7.912, 2.043], [2.832, 4.208, 8.829], [1.928, 8.917, 4.203], [7.168, 1.753, 5.779], [3.112, 1.827, 0.228], [4.325, 8.609, 4.131], [7.603, 3.386, 8.904], [7.433, 5.745, 3.283], [6.917, 4.526, 6.597], [6.199, 3.807, 4.258], [4.164, 3.492, 3.245], [1.782, 3.507, 3.49], [0.281, 3.789, 7.502], [4.268, 7.553, 1.458], [5.52, 1.421, 3.659], [5.144, 0.604, 1.055], [1.937, 0.35, 6.378], [5.039, 2.879, 8.361], [0.592, 5.597, 2.827], [6.574, 2.939, 1.976], [8.555, 7.345, 1.72], [3.134, 1.157, 2.579], [6.525, 8.104, 2.991], [2.818, 5.197, 1.946], [0.585, 0.837, 2.667], [4.868, 5.802, 3.424], [0.691, 1.866, 4.907], [2.755, 2.6, 7.112]], "Si": [[4.937, 7.47, 2.949], [6.309, 0.503, 2.317], [7.041, 8.101, 8.217], [6.278, 2.463, 0.185], [0.718, 6.964, 7.906], [8.906, 2.428, 8.341], [1.88, 4.131, 7.134], [0.448, 8.563, 6.36], [2.724, 6.895, 1.208], [8.008, 4.675, 7.873], [7.877, 0.77, 7.055], [8.327, 8.795, 0.721], [7.348, 3.455, 5.392]]}}, "run_times": ["melt and quenches on learned NEPs in LAMMPS, and an anneal on PET-MAD-S 1.6, 6 runs (117 to 121 atoms): 8,454 to 11,033 s each on 4 vCPUs (AMD EPYC).", "r²SCAN+rVV10 relaxation in VASP, 6 runs (117 to 121 atoms): 409 to 800 s each on 16 vCPUs (AMD EPYC).", "r²SCAN response to a field in VASP, 4 runs (117 to 121 atoms): 356 to 516 s each on 16 vCPUs (AMD EPYC, Intel Xeon).", "r²SCAN+rVV10 force constants in VASP, 4 runs (117 to 121 atoms): 574 to 893 s each on 16 vCPUs (AMD EPYC, Intel Xeon).", "r²SCAN+rVV10 elastic constants in VASP, 6 runs (117 to 121 atoms): 641 to 1,327 s each on 16 vCPUs (AMD EPYC, Intel Xeon).", "HSE06 levels in VASP, 4 runs (117 to 121 atoms): 57 to 76 s each on 16 vCPUs (AMD EPYC, Intel Xeon).", "r²SCAN optical spectrum in VASP, 4 runs (117 to 121 atoms): 239 to 304 s each on 16 vCPUs (AMD EPYC)."]}